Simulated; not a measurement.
{"property": "adsorption energy", "adsorbate": "WO2Cl2", "adsorbate_name": "dichlorodioxotungsten", "adsorbate_formula": "Cl2O2W", "surface": "bare Cu(111)", "series": ["Adsorption of compounds of W on bare Cu(111), changing the ligands", "Adsorption of the compounds MO2Cl2 on bare Cu(111), changing the central atom M", "Adsorption of WO2Cl2 on the metals, nitrides and oxides that meet in selective deposition, changing the surface"], "definition": "The energy of the slab with one adsorbate, less those of the relaxed clean slab and the free adsorbate, so that a negative one means binding. It has no zero-point, thermal or spin–orbit term.", "method": "Plane-wave PAW DFT, with a dipole correction and Gaussian smearing of 0.2 eV, extrapolated to none. r²SCAN+rVV10 relaxed the slabs at a cutoff of 570 eV with a shifted 2×2 mesh, and their energies are single points with a shifted 4×4 mesh. rev-vdW-DF2 and vdW-DF2 each relaxed the lowest structure and its references again, with no search of its own (so a looser form may be lower in it) and with the slab scaled to its own lattice, at 510 eV (570 for vdW-DF2). The free adsorbate is in a box, at Γ with 0.01 eV of smearing. The DFT code's cutoffs are the middle of a smooth edge, and its single points have its search for lower electronic states. The slab's runs have no spin, and that with the adsorbate was tested for a magnetic state.", "slab": "The slab was cut from the bulk crystal, with 4 atomic layers. The lowest 2 are held at the bulk's places. Its cell has 64 Cu, and one adsorbate on one side, which is 1.14 per nm².", "search": "The learned potential PET-MAD with D3 and another learned potential proposed poses from 208 starts and 48 further moves. DFT took a few steps in 21 trials, and went on to relax 8. The search was for the whole molecule, and didn't look for its reactions, whose products may lie much lower. Starts were put in contact, so a barrier may lie between the gas and a structure here.", "known_errors": "Against 16 measured energies of NH₃ and small organic molecules on Cu, Ag, Au and Pt, r²SCAN+rVV10 failed our check. It missed them by 0.22 eV on average (31% of their mean), always binding too strongly, and changes between like cases by 0.22 eV (42%). The other methods' errors in the energies were 11% in rev-vdW-DF2, 34% in vdW-DF2 and 55% in RPBE (4 cases). None of those adsorbates had Cl or W. Against the RPA on its own structures, on Cu, Ru, Mo and TiN, r²SCAN+rVV10 bound molecules more strongly by 0.42 eV on average (44%, in 38 cases), and atoms and radicals by 0.45 eV (12%, in 17). rev-vdW-DF2 did so by 21% and 13%. In 70 random cases, two searches that were at least as thorough as this one differed by over 0.05 eV in five (by up to 1.2 eV, or about 50%), and in a sixth only one of them found a minimum with the molecule whole. So a lower structure is missed in a few per cent or more. In 25 cases, 1.3 to 2 times the area moved the energy by 0.02 eV on average (1%), and 0.19 at most. On ten metallic faces two more held layers moved CO's and O's energies by 0.06 eV on average (2%), and by 0.13 at most.", "adsorption_energy_eV": {"r²SCAN+rVV10": -0.75, "rev-vdW-DF2": -0.52, "vdW-DF2": -0.45}, "agreement": "The 3 functionals agree on the sign. They span 0.30 eV, or 40% of r²SCAN+rVV10's value.", "lower_product_from_another_start": {"about": "So in r²SCAN+rVV10 the whole adsorbate is at best metastable. The barrier to this wasn't calculated and may be high, and other products may lie lower.", "binding": "It is split into ClO2W (bonded to the surface's Cu) and Cl (bonded to the surface's Cu). Within the adsorbate 1 W–Cl bond opened.", "energy_from_the_same_zero_eV": {"r²SCAN+rVV10": -1.85, "rev-vdW-DF2": -1.29, "vdW-DF2": -0.6}}, "log10_of_the_desorption_rate_per_s": {"about": "Only an estimate, which takes the binding energy for the barrier. Its prefactor of 1e16 per second is assumed, and could be off by two or three powers of ten. Each 0.1 eV of error in the energy is about another, and r²SCAN+rVV10 mostly binds too strongly, so the true rate is probably higher, and may lie outside the range. A reaction may come first.", "150 °C": {"r²SCAN+rVV10": 7, "range_over_the_functionals": [7, 11]}, "300 °C": {"r²SCAN+rVV10": 9, "range_over_the_functionals": [9, 12]}}, "in_r²SCAN+rVV10": {"geometry": {"about": "A bond here is a distance within 0.4 Å of the sum of two covalent radii, or 0.3 Å with H.", "binding": "1 of its O is bonded to 1 Cu of the surface.", "bonds_to_the_surface": {"adsorbate O (which had bonds to 1 W) to surface Cu": {"ang": [2.08], "bond_index_ICOBI": [0.13]}}, "height_of_its_lowest_O_over_the_outermost_Cu_ang": 2.18, "its_most_changed_bonds_free_and_adsorbed_ang": {"W–O": [[1.695, 1.733], [1.695, 1.692]], "W–Cl": [[2.245, 2.249], [2.245, 2.248]]}, "largest_move_in_the_slab_but_for_H_ang": {"Cu": 0.11}, "shortest_distance_to_its_periodic_images_ang": 6.24}, "parts_of_the_energy_eV": {"straining_the_slab": 0.04, "straining_the_adsorbate": 0.05, "between_its_periodic_images_without_the_slab": -0.01, "joining_the_two_in_those_shapes": -0.83}, "rVV10's_term_within_the_whole_eV": -0.44, "bader_charges_e": {"net_on_the_adsorbate's_atoms": -0.19, "at_its_closest_bonds_before_and_after": {"adsorbate O (which had bonds to 1 W)": [-0.83, -0.95], "surface Cu": [-0.03, 0.17]}}, "dipole_of_the_free_adsorbate_debye": 2.01, "work_function_clean_and_covered_eV": [4.93, 4.77], "d_band_centre_of_the_clean_site_from_the_fermi_level_eV": {"Cu": -2.6}, "vibrations": {"about": "Harmonic and unscaled. The slab is fixed but for atoms bonded to the adsorbate (unless 6.5 or more times as heavy as their partner), so some modes are partly the slab's. The zero-point change is with all of it fixed. The adsorbed list has only modes with over 12% of their kinetic energy on the adsorbate. Modes against the surface are rough, and those under 100 cm⁻¹ aren't listed.", "free_per_cm": [1044, 1004, 433, 426, 350, 236, 219, 167, 115], "adsorbed_per_cm": [1027, 889, 416, 393, 331, 229, 206, 171, 134], "change_of_zero_point_energy_on_adsorption_eV": 0.0}, "structure": {"about": "In Å, from the slab's nearest atom, with z along the outward normal.", "cell_ang": [[10.07, 0.0, 0.0], [-5.035, 8.721, 0.0], [0.0, 0.0, 27.0]], "adsorbate": ["W 0.00 -1.17 3.19", "O 0.00 0.15 2.07", "O 0.00 -0.52 4.75", "Cl 1.93 -2.32 2.98", "Cl -1.91 -2.34 2.97"], "nearest_atoms_of_the_slab": ["Cu 0.00 0.00 0.00", "Cu -1.27 -2.20 -0.11", "Cu 1.27 -2.20 -0.11", "Cu -1.27 2.20 -0.12", "Cu 1.27 2.19 -0.12", "Cu -2.54 0.00 -0.13", "Cu 2.54 0.00 -0.13", "Cu 3.78 -2.19 -0.12", "Cu -3.78 -2.19 -0.12", "Cu -2.52 -4.37 -0.11", "Cu 2.52 -4.37 -0.12"]}}, "as_the_other_functionals_relaxed_it": {"rev-vdW-DF2": {"lattice_longer_by_percent": 1.3, "bond_from_its_O_to_Cu_ang": 2.11}, "vdW-DF2": {"lattice_longer_by_percent": 5.4, "bond_from_its_O_to_Cu_ang": 2.24}}, "orbital_levels_from_the_vacuum_eV": {"about": "An empty level within 1.2 eV of the vacuum is left out.", "r²SCAN+rVV10": {"free_adsorbate": {"highest_filled": -8.42, "lowest_empty": -3.97}}}, "runs_below": "They are those on the slab with its adsorbate, and any that ran out of memory. The references' had like inputs, and are left out with their warnings. The first steps were stopped after six on purpose, which the DFT code can call a failure.", "run_times": ["relaxations with a learned potential, and not DFT (69 atoms): 21 s on one shared H100.", "search for poses with the learned potential PET-MAD-S 1.6.0 and D3 (69 atoms): 1,000 s on 16 vCPUs (AMD EPYC).", "r²SCAN+rVV10 first steps from several poses in the DFT code, 6 runs (69 atoms): 426 to 1,089 s each on 8 vCPUs (AMD EPYC).", "r²SCAN+rVV10 relaxation, 8 runs (69 atoms): 91 to 393 s each on 8 vCPUs (AMD EPYC).", "r²SCAN+rVV10 forces at displaced structures, for vibrations, in the DFT code (69 atoms): 3,253 s on 8 vCPUs (AMD EPYC).", "r²SCAN+rVV10 single point (69 atoms): 630 s on 32 vCPUs (AMD EPYC).", "r²SCAN+rVV10 single point (69 atoms): 231 s on 16 vCPUs (AMD EPYC).", "rev-vdW-DF2 relaxation, 2 runs (69 atoms): 133 to 206 s each on 8 vCPUs (AMD EPYC).", "rev-vdW-DF2 single point, 2 runs (69 atoms): 68 to 96 s each on 16 vCPUs (AMD EPYC, Intel Xeon).", "vdW-DF2 relaxation, 2 runs (69 atoms): 257 to 438 s each on 8 vCPUs (AMD EPYC).", "vdW-DF2 single point, 2 runs (69 atoms): 88 to 131 s each on 16 vCPUs (AMD EPYC)."]}